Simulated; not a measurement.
{"material": "amorphous SiO₂/largely crystalline HfO₂ with an oxide layer of 50% Gd and 50% Y", "family": "dipole layers between amorphous silica and largely crystalline hafnia", "design": {"dopant": "Y", "codopant": "Gd", "share": 50}, "added_cations_1e14_per_cm2": {"Gd": 3.63, "Y": 3.63}, "method": "Learned potentials made this structure. NEP89 quenched the two films, and PET-MAD relaxed them, and then, with every mass set to 25 u, melted the middle of the stack at 5000 K, held it at 3200 K for 4.5 ps, cooled it to 1400 K in 9 ps and then to 100 K, and relaxed it. r²SCAN in VASP at 420 eV (PAW, Γ point, dipole correction) then relaxed it for up to 12 steps, towards 0.12 eV/Å. Atoms tagged 0 stayed where the potentials put them, and those tagged 2 moved as one body. A threshold shift is the vacuum step of a blank, which is the same stack with a layer of HfO₂, less this stack's. The learned potential is poor for open 4f shells, so it melted Y in place of Gd, and only the DFT relaxation tells the two apart. There Gd is trivalent, with its 4f electrons held in the core, so their levels are left out of the gap. Our DFT code has no PAW file of Eu, Gd or Yb with 4f in the core, so VASP calculated these cells. The undoped ones are our DFT code's.", "check_against_measurements": "This method missed its check: for six elements, differences between mean shifts were 0.32 V off, where 0.25 was allowed and predicting no change gives 0.44. That supports a large change's direction, and not its size. The other quantities are unchecked. Measured with Gd alone, in other stacks: about −0.35 V from a cap of unknown dose, though +0.11 V without the gate's silicon overlayer (Caraveo-Frescas et al., Applied Physics Letters, 2012). Measured with Y alone, in other stacks: −0.14 V for 0.1 nm of its oxide, and −0.22 V for 0.7 nm (Zheng et al., IEEE Transactions on Electron Devices, 2022).", "limits": "There is no silicon channel, gate metal or fixed charge, and the layer was put at the interface by hand. The potentials have no explicit long-range electrostatics. PET-MAD's energies favour large dipoles more than r²SCAN's do, so it probably exaggerates differences between layers. The slab's free faces can set its gap. The melt's height is fixed by an assumed volume for each oxide, which the added thickness mostly repeats.", "note": "This is one small glass. Its step scatters from glass to glass by 0.6 to 1.2 V, depending on the layer, so only the mean of many is a prediction. A state's shares are of its weight inside VASP's PAW spheres, and another division would give other shares.", "zero_of_the_shifts": "The blank only adds HfO₂ to HfO₂, which should shift nothing, yet its vacuum step lies 0.26 ± 0.05 V from that of the stack with no layer, for an unknown cause. So the zero of these shifts is unsure by about that much, and those from the blank were mostly more negative than the measured ones.", "threshold_shift_of_all_cells_V": {"mean": -0.5, "standard_error": 0.072, "cells": 128, "mean_from_the_stack_with_no_layer": -0.236}, "r2SCAN": {"vacuum_step_hafnia_less_silica_eV": -1.541, "slab_gap_eV": 4.034, "highest_filled_state_shares": {"O": 0.94, "Si": 0.0, "Hf": 0.01, "Y": 0.02, "Gd": 0.02}, "lowest_empty_state_shares": {"O": 0.15, "Si": 0.0, "Hf": 0.85, "Y": 0.0, "Gd": 0.0}, "threshold_shift_V": -0.077, "largest_force_left_eV_per_angstrom": 0.074, "dopants": {"Gd": {"effective_coordination_number": 5.63, "oxygen_bond_angstrom": 2.313, "share_of_its_oxygens_on_Si": 0.32, "share_of_its_oxygens_on_Hf": 0.63}, "Y": {"effective_coordination_number": 4.6, "oxygen_bond_angstrom": 2.244, "share_of_its_oxygens_on_Si": 0.57, "share_of_its_oxygens_on_Hf": 0.43}}, "Si_O_Si_bridges": 43, "oxygens_on_one_Si": 10, "O_O_bonds": 0}, "structure_from_the_learned_potentials": {"cell_angstrom": [10.5, 10.5, 29.0], "elements": "O O O O Si O Si O O O O O Si O O Si Si Si O Si Si O O O Si O Si O O Si O O O Si O O O O O Si Si O O Si O O O O O Si Si O O O O O O Si Si O Si O O O Si Si O O Si O O Si O O Hf Hf O O O O O O O O O Hf Hf O Hf O Hf Hf Hf Hf O O Hf O Hf O O O O O O O O Hf Hf O Hf Hf Hf O O O Hf O O O O O O Hf O Hf O O O O O O Hf Hf O O O Hf O O O O Hf Hf O O O O Y O Gd Gd Y O Gd O O Y O Y Gd O O O", "tags": "10110000110111101011100100001110110111110001000101110100000011100101001011211212112221121211122221221211121222221122222121121111121221211112221211111111111111111111", "positions_angstrom": [[3.663, 7.75, 10.531], [8.443, 6.073, 7.665], [5.31, 4.958, 14.302], [4.88, 10.096, 11.454], [9.724, 2.888, 8.146], [2.887, 0.908, 7.851], [4.263, 3.494, 6.818], [10.034, 6.24, 5.655], [0.474, 8.687, 10.122], [2.211, 0.578, 14.08], [4.219, 4.968, 6.152], [9.425, 6.443, 10.204], [3.615, 1.789, 9.033], [3.4, 4.979, 10.337], [1.486, 5.478, 14.427], [7.697, 0.242, 5.676], [10.366, 2.458, 10.965], [8.454, 5.959, 6.032], [4.994, 2.421, 13.943], [0.386, 7.096, 10.614], [2.574, 3.733, 11.077], [3.634, 6.554, 8.013], [2.22, 6.694, 5.849], [6.784, 1.691, 10.894], [1.938, 1.7, 6.764], [7.77, 4.581, 5.441], [6.352, 8.117, 5.936], [4.83, 7.526, 5.791], [7.726, 4.307, 9.871], [5.864, 0.391, 10.408], [8.947, 2.804, 11.823], [3.028, 2.708, 6.062], [8.908, 8.791, 8.699], [8.829, 5.378, 9.131], [8.655, 2.882, 6.959], [9.639, 1.999, 9.541], [4.117, 8.296, 13.184], [2.962, 2.242, 10.433], [0.657, 1.286, 11.73], [7.475, 3.196, 11.085], [7.491, 9.409, 8.319], [9.236, 10.458, 5.232], [0.541, 7.594, 7.75], [1.268, 0.174, 12.788], [6.641, 9.567, 5.203], [3.904, 3.24, 8.411], [10.012, 4.357, 8.781], [6.842, 9.809, 9.736], [6.643, 8.289, 7.518], [3.131, 6.442, 9.626], [6.048, 3.621, 13.702], [2.26, 9.689, 11.901], [7.672, 0.173, 7.31], [10.34, 10.305, 13.538], [0.144, 10.117, 7.517], [0.609, 8.67, 5.348], [5.844, 3.1, 6.648], [0.024, 8.908, 8.598], [0.727, 7.261, 6.149], [7.322, 1.73, 5.124], [0.408, 6.51, 13.7], [0.91, 3.703, 10.899], [1.523, 6.405, 9.723], [1.306, 0.767, 5.592], [0.179, 10.134, 5.887], [3.706, 8.906, 11.746], [0.671, 2.4, 7.565], [0.757, 6.986, 12.168], [3.73, 6.478, 6.416], [7.495, 7.1, 5.39], [4.954, 0.95, 9.223], [7.357, 3.101, 6.03], [5.009, 5.433, 20.132], [4.979, 1.946, 20.161], [7.418, 7.124, 23.448], [1.046, 3.434, 19.751], [7.826, 7.075, 18.209], [8.566, 1.874, 23.876], [9.517, 1.309, 15.829], [8.892, 3.625, 22.063], [2.123, 1.605, 19.246], [2.543, 6.703, 18.594], [3.316, 5.37, 23.874], [0.918, 3.621, 21.87], [0.879, 8.873, 23.829], [6.198, 0.07, 19.66], [3.742, 8.784, 18.064], [8.568, 8.872, 23.876], [6.539, 3.595, 19.662], [6.167, 3.626, 21.863], [7.001, 9.193, 15.976], [4.07, 5.393, 18.239], [1.136, 7.345, 19.826], [7.419, 3.624, 23.45], [3.322, 8.878, 23.872], [6.126, 8.875, 23.817], [4.758, 8.876, 22.343], [3.459, 5.64, 16.267], [10.01, 8.874, 22.354], [3.321, 1.874, 23.872], [0.096, 5.39, 20.133], [3.638, 3.624, 22.055], [10.378, 3.613, 18.232], [7.234, 10.114, 17.834], [4.98, 8.813, 20.14], [3.642, 7.125, 22.063], [9.416, 5.925, 13.659], [4.758, 1.876, 22.343], [7.421, 0.123, 23.449], [0.877, 1.876, 23.831], [10.009, 1.875, 22.355], [2.171, 3.623, 23.453], [0.905, 0.118, 19.776], [10.271, 1.846, 20.253], [8.891, 7.127, 22.058], [6.121, 5.375, 23.82], [2.171, 7.124, 23.454], [6.168, 7.123, 21.861], [0.92, 7.127, 21.869], [7.44, 1.747, 19.534], [3.641, 0.127, 22.056], [7.813, 3.874, 17.982], [4.865, 9.116, 16.105], [2.176, 0.124, 23.454], [2.197, 8.761, 16.771], [6.426, 7.138, 19.75], [7.472, 3.362, 14.478], [2.728, 3.964, 18.79], [7.525, 8.92, 20.01], [0.874, 5.378, 23.821], [7.609, 5.351, 20.046], [8.564, 5.377, 23.873], [4.755, 5.374, 22.345], [3.832, 2.123, 18.291], [6.125, 1.877, 23.816], [10.224, 8.878, 20.257], [9.663, 5.57, 16.55], [9.102, 5.37, 18.48], [10.408, 7.297, 18.284], [8.894, 0.124, 22.063], [0.92, 0.123, 21.874], [6.169, 0.123, 21.863], [8.898, 8.821, 18.466], [10.005, 5.377, 22.349], [5.203, 3.662, 18.089], [6.495, 3.905, 12.148], [10.242, 10.466, 18.156], [5.108, 7.191, 18.081], [4.669, 7.102, 14.873], [2.914, 3.753, 12.621], [8.552, 1.368, 14.021], [1.248, 6.594, 16.47], [4.312, 0.541, 14.834], [2.252, 9.104, 19.563], [8.978, 1.94, 17.871], [6.823, 0.138, 14.664], [0.583, 7.789, 14.735], [3.21, 3.897, 14.67], [6.774, 7.336, 15.2], [8.076, 5.51, 15.161], [0.377, 9.853, 15.689], [4.54, 0.173, 18.302], [3.523, 2.066, 16.296], [8.976, 8.889, 16.358]]}, "structure_after_r2SCAN": {"cell_angstrom": [10.5, 10.5, 29.0], "elements": "O O O O Si O Si O O O O O Si O O Si Si Si O Si Si O O O Si O Si O O Si O O O Si O O O O O Si Si O O Si O O O O O Si Si O O O O O O Si Si O Si O O O Si Si O O Si O O Si O O Hf Hf O O O O O O O O O Hf Hf O Hf O Hf Hf Hf Hf O O Hf O Hf O O O O O O O O Hf Hf O Hf Hf Hf O O O Hf O O O O O O Hf O Hf O O O O O O Hf Hf O O O Hf O O O O Hf Hf O O O O Y O Gd Gd Y O Gd O O Y O Y Gd O O O", "tags": "10110000110111101011100100001110110111110001000101110100000011100101001011211212112221121211122221221211121222221122222121121111121221211112221211111111111111111111", "positions_angstrom": [[3.705, 7.746, 10.494], [8.443, 6.073, 7.665], [5.347, 4.876, 14.245], [4.904, 10.128, 11.424], [9.724, 2.888, 8.146], [2.887, 0.908, 7.851], [4.263, 3.494, 6.818], [10.034, 6.24, 5.655], [0.488, 8.673, 10.112], [2.18, 0.492, 13.947], [4.219, 4.968, 6.152], [9.446, 6.443, 10.18], [3.635, 1.779, 9.017], [3.434, 4.979, 10.319], [1.454, 5.321, 14.276], [7.697, 0.242, 5.676], [10.375, 2.512, 10.912], [8.454, 5.959, 6.032], [5.013, 2.326, 13.807], [0.422, 7.068, 10.554], [2.604, 3.723, 11.028], [3.634, 6.554, 8.013], [2.22, 6.694, 5.849], [6.84, 1.69, 10.88], [1.938, 1.7, 6.764], [7.77, 4.581, 5.441], [6.352, 8.117, 5.936], [4.83, 7.526, 5.791], [7.702, 4.335, 9.812], [5.897, 0.418, 10.387], [8.966, 2.9, 11.747], [3.028, 2.708, 6.062], [8.909, 8.791, 8.7], [8.83, 5.388, 9.116], [8.655, 2.882, 6.959], [9.633, 1.989, 9.521], [4.078, 8.397, 13.146], [2.97, 2.215, 10.411], [0.623, 1.336, 11.704], [7.478, 3.231, 11.027], [7.491, 9.409, 8.319], [9.236, 10.458, 5.232], [0.541, 7.594, 7.75], [1.266, 0.129, 12.628], [6.641, 9.567, 5.203], [3.904, 3.24, 8.411], [10.012, 4.357, 8.781], [6.853, 9.807, 9.738], [6.643, 8.289, 7.518], [3.157, 6.435, 9.605], [6.053, 3.541, 13.612], [2.292, 9.738, 11.697], [7.672, 0.173, 7.31], [10.354, 10.129, 13.298], [0.144, 10.117, 7.517], [0.609, 8.67, 5.348], [5.844, 3.1, 6.648], [0.024, 8.908, 8.598], [0.727, 7.261, 6.149], [7.322, 1.73, 5.124], [0.415, 6.38, 13.546], [0.946, 3.726, 10.83], [1.552, 6.389, 9.648], [1.306, 0.767, 5.592], [0.179, 10.134, 5.887], [3.726, 8.935, 11.662], [0.671, 2.4, 7.565], [0.877, 6.915, 12.074], [3.73, 6.478, 6.416], [7.495, 7.1, 5.39], [5.002, 0.981, 9.191], [7.357, 3.101, 6.03], [5.067, 5.378, 19.865], [5.014, 1.916, 19.888], [7.467, 7.085, 23.142], [1.074, 3.392, 19.456], [7.872, 7.037, 17.952], [8.615, 1.836, 23.57], [9.592, 1.243, 15.546], [8.941, 3.587, 21.757], [2.148, 1.57, 18.978], [2.627, 6.651, 18.426], [3.364, 5.332, 23.568], [0.967, 3.583, 21.565], [0.928, 8.835, 23.523], [6.255, 0.034, 19.371], [3.821, 8.721, 17.847], [8.616, 8.834, 23.571], [6.573, 3.554, 19.389], [6.215, 3.588, 21.558], [7.045, 9.141, 15.717], [4.11, 5.328, 18.018], [1.168, 7.325, 19.548], [7.467, 3.586, 23.144], [3.37, 8.839, 23.567], [6.174, 8.837, 23.512], [4.806, 8.838, 22.037], [3.475, 5.55, 16.077], [10.058, 8.836, 22.048], [3.369, 1.836, 23.566], [0.123, 5.348, 19.851], [3.686, 3.586, 21.75], [10.438, 3.598, 17.927], [7.301, 10.11, 17.567], [5.02, 8.748, 19.846], [3.691, 7.086, 21.757], [9.424, 5.816, 13.392], [4.806, 1.838, 22.037], [7.47, 0.084, 23.144], [0.925, 1.837, 23.525], [10.058, 1.837, 22.049], [2.22, 3.584, 23.147], [0.946, 0.08, 19.488], [10.302, 1.806, 19.942], [8.939, 7.089, 21.752], [6.17, 5.337, 23.514], [2.22, 7.086, 23.148], [6.217, 7.084, 21.556], [0.969, 7.089, 21.564], [7.458, 1.705, 19.288], [3.69, 0.088, 21.75], [7.844, 3.826, 17.75], [4.953, 9.076, 15.925], [2.224, 0.085, 23.149], [2.328, 8.638, 16.512], [6.476, 7.092, 19.467], [7.497, 3.266, 14.33], [2.772, 3.909, 18.541], [7.554, 8.882, 19.716], [0.922, 5.34, 23.516], [7.645, 5.319, 19.775], [8.612, 5.338, 23.567], [4.803, 5.335, 22.039], [3.87, 2.066, 18.061], [6.174, 1.839, 23.511], [10.258, 8.854, 19.972], [9.628, 5.528, 16.296], [9.125, 5.322, 18.217], [10.446, 7.254, 18.021], [8.942, 0.086, 21.758], [0.968, 0.085, 21.568], [6.217, 0.085, 21.558], [8.938, 8.776, 18.184], [10.054, 5.339, 22.043], [5.235, 3.607, 17.824], [6.459, 3.914, 12.061], [10.318, 10.384, 17.86], [5.168, 7.108, 17.795], [4.679, 7.055, 14.746], [2.954, 3.703, 12.56], [8.598, 1.265, 13.735], [1.297, 6.472, 16.283], [4.325, 0.398, 14.591], [2.273, 9.075, 19.262], [9.014, 1.879, 17.595], [6.857, 0.037, 14.381], [0.578, 7.656, 14.577], [3.21, 3.774, 14.603], [6.791, 7.306, 14.93], [8.057, 5.462, 14.894], [0.455, 9.767, 15.467], [4.584, 0.125, 18.075], [3.526, 1.949, 16.098], [8.995, 8.83, 16.109]]}, "run_times": ["melt and quench of 2 cells with the learned potential PET-MAD, 64 runs (164 atoms): 1,919 to 4,267 s each on 4 vCPUs (AMD EPYC, Intel Xeon).", "r²SCAN relaxation in VASP, 128 runs (164 atoms): 941 to 3,904 s each on 16 vCPUs (AMD EPYC, Intel Xeon).", "HSE06 single point in VASP, 4 runs (164 atoms): 1,253 to 2,311 s each on 16 vCPUs (AMD EPYC, Intel Xeon)."]}